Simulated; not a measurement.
{"formula": "Mg6RhIr2", "space_group": "P-3m1", "property": "optical response and colour of a metal", "method": {"name": "r²SCAN", "program": "dft", "known_error": "In our tests on 21 metals, its reflectance near 633 nm missed the measured one by 4 percentage points in the median, but by 19 to 28 in copper, TiN and AuAl₂, and in an earlier test by 38 in VN."}, "notes": ["The spectrum is that of independent particles, without local fields or spin–orbit coupling. The free electrons' damping isn't calculated, but taken as 0.1 eV. The transitions between bands are smeared by 0.1 eV, and their lifetimes, which would smooth peaks and dips, are left out.", "A reflectance is a flat surface's at normal incidence, and the colour is that of its mirror reflection in daylight. They and ε are means over polarisations. The film is free-standing and has that mean ε, and the sunlight is AM1.5G. The sphere is far smaller than the wavelength, and a value for a range is a mean over photon energy. The dip is the lowest clear local minimum from 390 to 750 nm, and its place is only rough.", "The lowest plasmon is taken as the first energy at which ε₁ rises through zero with an ε₂ under 2, or under 5 if that zero is sharp. The strongest peak of energy loss can lie far higher. Over 8 eV ε₁ often grazes zero, so the plasmon can be many eV wide, and another zero could have counted. Its energy hasn't been tested against measurement."], "values": {"unscreened_plasma_energy_of_free_electrons_eV": 4.84, "least_unscreened_plasma_energy_over_polarisations_eV": 4.15, "polarisation_of_plasmon_and_onset": "across c", "lowest_plasmon_eV": 14.45, "interband_onset_eV": null, "reflectance_percent": {"450 nm": 46, "550 nm": 61, "633 nm": 59, "650 nm": 60}, "permittivity_at_633_nm": {"ε1": -5.9, "ε2": 18}, "dip_in_reflectance": {"wavelength_nm": 410, "reflectance_percent": 43}, "interband_ε2": {"0.5 eV": 28, "0.75 eV": 38, "1 eV": 30, "1.25 eV": 28, "1.5 eV": 23, "2 eV": 17, "3 eV": 9.6, "5 eV": 4.7}, "plasmonic_quality_−ε1/ε2_at_633_nm": 0.33, "colour_CIELAB": {"L*": 81, "a*": -4, "b*": 12, "C*": 13}, "sunlight_absorbed_by_an_opaque_piece_percent": 39, "daylight_through_a_10_nm_film_percent": 29, "width_of_hyperbolic_range_eV": 0.0, "absorption_of_a_small_sphere_in_water_um2_per_um3": {"400 to 700 nm": 22, "700 to 1350 nm": 5.6}, "mean_interband_ε2_from_800_to_2500_nm": 30}, "structure": {"cell": {"a": 4.487, "c": 8.43}, "sites": [["Mg", "2c", 0, 0, 0.2972], ["Mg", "2d", "1/3", "2/3", 0.0904], ["Mg", "2d", "1/3", "2/3", 0.432], ["Rh", "1a", 0, 0, 0], ["Ir", "2d", "1/3", "2/3", 0.7562]], "relaxed_in": "r²SCAN", "starting_structure": "a calculated one from the Alexandria database"}, "ground_state": {"method": "r²SCAN", "program": "dft", "energy_above_hull_meV_per_atom": 22, "magnetic_order": "none"}, "notes_on_the_results": {"notes": ["The free electrons' plasma energy is 4.84 eV (5.2 across c and 4.2 along c). The plasmon is given for light polarised across c, where the crystal conducts best. That polarisation's ε₁ first rises through zero at 2.92 eV, but with an ε₂ of 10 that is too damped to count as a plasmon. The lowest zero that is sharp, or has little loss, is the plasmon at 14.45 eV.", "Up to 8 eV, the mean ε₂ of the transitions between bands has a local peak of 39 at 0.7 eV. For light polarised across c, the ε₂ of the transitions between bands is already over 1 at 0.3 eV, the lowest energy that is looked at, so no onset is given. A clear window, in which it stays under 1 just above the plasmon, is looked for only where the plasmon lies under 5 eV.", "The absorption of a small sphere of it in water has no strong, clear peak between 0.5 and 5 eV, but rises to 110 μm² per μm³ by 5 eV. The sphere's plasmon needs ε₁ near −3.5 and a small ε₂.", "From 0.66 eV to 1.07 eV, ε₁ is negative for one polarisation and positive for another, and that is the widest of several such stretches. But to count as hyperbolic it has to be larger in size than ε₂ in both, and no such range is 0.05 eV wide. Within that stretch it comes nearest at 0.84 eV, where ε is −29 + 35i across c and 9.3 + 42i along c."]}, "run_times": {"this_property": ["r²SCAN single point with independent-particle optics (9 atoms, 450 k-points, 117 bands, k·p interpolation between the k-points): 76 s on 4 vCPUs (AMD EPYC)."]}}